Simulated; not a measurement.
{"formula": "C12H12F4O8Zn", "space_group": "P-1", "property": "relaxed structure and formation energy", "method": {"name": "r²SCAN+rVV10", "program": "dft", "known_error": "On molecular and organic crystals with hydrogen in our tests, none with a Hubbard U, it put 14 formation energies 0.1 eV per atom below their measured enthalpies, and made volumes 5% too small, on average. Its competing phases and elements may have used one too. Put on one zero, their energies agreed within 0.13 meV per atom in nine of ten, but about one magnetic run in fifty ended in another state."}, "notes": ["The hull is built from a list of measured and predicted phases of these elements, in the same method. Most of those were relaxed by a learned potential and then loosely by DFT, which in a few left the potential's cell as it was.", "The formation energy leaves out zero-point energy, which matters with so much hydrogen.", "An organic compound can lie far above the hull and still keep, since its bonds change only over high barriers.", "The groups are judged by their atoms' distances, and leave out bonds to metals.", "A label such as H1 counts that element's sites, in the structure's order.", "The formation energy is relative to hcp Zn, H₂ molecules, graphite, O₂ molecules and F₂ molecules.", "Our list of phases has no other structure of this formula, so none was compared.", "The gap in r²SCAN+rVV10 is typically 20 to 30% too narrow, by our tests."], "structure": {"cell": {"a": 4.99, "b": 8.788, "c": 9.176, "alpha": 116.73, "beta": 97.67, "gamma": 93.47}, "sites": [["Zn", "1a", 0, 0, 0], ["H", "2i", 0.0239, 0.2919, 0.7872], ["H", "2i", 0.1002, 0.0764, 0.6997], ["H", "2i", 0.0939, 0.2974, 0.043], ["H", "2i", 0.3904, 0.7977, 0.1329], ["H", "2i", 0.3979, 0.9267, 0.3489], ["H", "2i", 0.4829, 0.0779, 0.1873], ["C", "2i", 0.0056, 0.1718, 0.7955], ["C", "2i", 0.1961, 0.6723, 0.7674], ["C", "2i", 0.2906, 0.8941, 0.2245], ["C", "2i", 0.3505, 0.583, 0.6289], ["C", "2i", 0.3704, 0.6362, 0.5087], ["C", "2i", 0.4835, 0.4443, 0.6169], ["O", "2i", 0.0459, 0.5819, 0.8042], ["O", "2i", 0.1554, 0.197, 0.9521], ["O", "2i", 0.2333, 0.8362, 0.8364], ["O", "2i", 0.2976, 0.0452, 0.2013], ["F", "2i", 0.2401, 0.7651, 0.5091], ["F", "2i", 0.4839, 0.3909, 0.7318]], "relaxed_in": "r²SCAN+rVV10", "before_relaxation": {"source": "a measured one from the Crystallography Open Database", "space_group": "P-1", "cell": {"a": 5.104, "b": 8.808, "c": 9.384, "alpha": 116.5, "beta": 95.65, "gamma": 93.16}, "sites": [["Zn", "1a", 0, 0, 0], ["H", "2i", 0.0153, 0.2758, 0.7885], ["H", "2i", 0.0829, 0.0863, 0.7068], ["H", "2i", 0.0914, 0.2784, 0.019], ["H", "2i", 0.3726, 0.8062, 0.1401], ["H", "2i", 0.3757, 0.9234, 0.3254], ["H", "2i", 0.4467, 0.0732, 0.1867], ["C", "2i", 0.0034, 0.1688, 0.795], ["C", "2i", 0.1911, 0.6729, 0.7647], ["C", "2i", 0.2851, 0.8942, 0.2192], ["C", "2i", 0.3489, 0.5838, 0.6273], ["C", "2i", 0.3719, 0.636, 0.5091], ["C", "2i", 0.4817, 0.4447, 0.6142], ["O", "2i", 0.0357, 0.5834, 0.7971], ["O", "2i", 0.1462, 0.1937, 0.9465], ["O", "2i", 0.2342, 0.836, 0.8365], ["O", "2i", 0.2903, 0.043, 0.1917], ["F", "2i", 0.2439, 0.7673, 0.5119], ["F", "2i", 0.4768, 0.3905, 0.7273]]}}, "values": {"formation_energy_eV_per_atom": -0.744, "energy_above_hull_meV_per_atom": 269, "cohesive_energy_eV_per_atom": 4.76, "band_gap_eV": 3.42, "gap_is_direct": false, "least_direct_gap_eV": 3.44, "density_g_per_cm3": 2.0, "volume_Å3_per_atom": 9.53, "magnetic_order": "none", "covalent_groups_of_non_metals_per_formula_unit": {"C2H6O2": 2, "C8F4O4": 1}, "dimensions_of_bonding": 1, "is_polar": false, "nearest_neighbours_Å": {"H–O": 0.99, "H–C": 1.09, "C–O": 1.24, "C–F": 1.33, "C–C": 1.38, "Zn–O": 2.08}, "neighbours": {"Zn": "6 O (2 at 2.08 and 4 at 2.10 Å) [ZnO₆ octahedron, angles 82 to 98°]", "H1, H2, H4 and H5": "1 C at 1.09 Å", "H3 and H6": "1 O at 0.99 to 1.00 Å, facing 1 O at 1.61 to 1.65 Å (O–H···O 165 to 169°)", "C1 and C3": "2 H at 1.09 Å (109° apart), 1 O at 1.44 Å and 1 C at 1.51 Å (O–C–C 107 to 110°)", "C2": "2 O at 1.24 and 1.27 Å (126° apart) and 1 C at 1.50 Å", "C4": "3 C (2 at 1.39 and 1 at 1.50 Å)", "C5 and C6": "1 F at 1.33 to 1.34 Å and 2 C at 1.38 to 1.39 Å", "O1": "1 C at 1.24 Å", "O2 and O4": "1 H at 0.99 to 1.00 Å, 1 C at 1.44 Å and 1 Zn at 2.08 to 2.10 Å (C–O–Zn 108 to 109°)", "O3": "1 C at 1.27 Å and 1 Zn at 2.10 Å (C–O–Zn 126°)", "F1 and F2": "1 C at 1.33 to 1.34 Å"}, "lowest_mixture_of_other_formulas": [{"formula": "ZnF2·4H2O", "space_group": "Pca2_1", "share_of_atoms": 0.304, "formation_energy_eV_per_atom": -1.391, "structure_is_from": "the Materials Project"}, {"formula": "C", "share_of_atoms": 0.284}, {"formula": "(H3O)F", "space_group": "Pnma", "share_of_atoms": 0.27, "formation_energy_eV_per_atom": -1.363, "structure_is_from": "the Materials Project"}, {"formula": "CO2", "space_group": "Pa-3", "share_of_atoms": 0.122, "formation_energy_eV_per_atom": -1.384, "structure_is_from": "the Materials Project"}, {"formula": "ZnF2", "space_group": "P4_2/mnm", "share_of_atoms": 0.02, "formation_energy_eV_per_atom": -2.619, "structure_is_from": "the Materials Project"}], "energy_above_that_mixture_meV_per_atom": 269}, "measured": ["Measured at an unlisted temperature: a = 5.104 Å, b = 8.808 Å, c = 9.384 Å, α = 116.50°, β = 95.65° and γ = 93.16° (Zeitschrift für Kristallographie - New Crystal Structures 224, 619, 2009; COD 8102543). The relaxed volume is 5.5% smaller. In the measured cell, the relaxed fractional coordinates put every atom but H within 0.09 Å of its measured place, and every H within 0.23 Å. A measured place of H is often rough, above all where it was found with X-rays, which hardly see H and put it too near the atom that it is bonded to.", "Measured: volume 10.09 Å³/atom (296 K, diffraction)."], "notes_on_the_results": {"notes": ["DFT reaches this structure both by itself and after a learned potential has taken the relaxation's first steps. No distortion of lower symmetry was looked for, except any that an order of spins or orbitals brings, so the crystal may be unstable against one.", "Its volume ends 6% smaller than in the measured structure from which it began. The calculation leaves out thermal and zero-point expansion.", "The strongest bonds, judged by their lengths, form chains, and the shortest contact between those is H–O at 1.65 Å. Between atoms other than H it is O–O at 2.63 Å.", "No moments survive from a start with parallel spins.", "The band gap is indirect, from the zone-boundary point k = (0.5, 0.5, −0.5) to the zone-boundary point k = (0.5, −0.5, 0). The least direct gap lies at the zone-boundary point k = (0.5, −0.5, 0). Here k is in the reciprocal axes of the conventional cell."]}, "run_times": {"relaxation_and_ground_state": ["The learned potential PET-MAD, first guess at the structure, which DFT may not use (37 atoms): 22 s on 4 vCPUs (AMD EPYC).", "r²SCAN+rVV10 single point, 2 runs (37 atoms, 36 k-points, spin-polarised): 11 to 14 s each on 16 vCPUs (AMD EPYC).", "r²SCAN+rVV10 relaxation, 4 runs (37 atoms): from 12 s (24 k-points, 4 steps) to 27 s (36 k-points, 14 steps) on 16 vCPUs (AMD EPYC), summing to 76 s.", "r²SCAN+rVV10 single point with band energies, 2 runs (37 atoms, 36 k-points): 10 s (bands at 46 k-points) and 22 s (bands at 148 k-points) on 16 vCPUs (AMD EPYC).", "Together these used 37 vCPU-minutes."]}}